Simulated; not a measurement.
{"material": "amorphous SiO₂/largely crystalline HfO₂ with an oxide layer of 75% Be and 25% Sc", "family": "dipole layers between amorphous silica and largely crystalline hafnia", "design": {"dopant": "Sc", "codopant": "Be", "share": 75}, "added_cations_1e14_per_cm2": {"Be": 5.44, "Sc": 1.81}, "method": "Learned potentials made this structure. NEP89 quenched the two films, and PET-MAD relaxed them, and then, with every mass set to 25 u, melted the middle of the stack at 5000 K, held it at 3200 K for 4.5 ps, cooled it to 1400 K in 9 ps and then to 100 K, and relaxed it. r²SCAN at 500 eV (PAW, Γ point, dipole correction) then relaxed it for up to 12 steps, towards 0.12 eV/Å. Atoms tagged 0 stayed where the potentials put them, and those tagged 2 moved as one body. The undoped stacks' and crystalline oxides' values were calculated beforehand in the DFT code, with the same PAW files. A threshold shift is the vacuum step of a blank, which is the same stack with a layer of HfO₂, less this stack's.", "check_against_measurements": "This method missed its check: for six elements, differences between mean shifts were 0.32 V off, where 0.25 was allowed and predicting no change gives 0.44. That supports a large change's direction, and not its size. The other quantities are unchecked. No measured shift was compared for Be. Measured with Sc alone, in other stacks: −0.05 V for a whole film of its oxide, with fixed charge taken out (Adachi et al., ECS Transactions 11(4), 157, 2007).", "limits": "There is no silicon channel, gate metal or fixed charge, and the layer was put at the interface by hand. The potentials have no explicit long-range electrostatics. PET-MAD's energies favour large dipoles more than r²SCAN's do, so it probably exaggerates differences between layers. The slab's free faces can set its gap. The melt's height is fixed by an assumed volume for each oxide, which the added thickness mostly repeats.", "note": "This is one small glass. Its step scatters from glass to glass by 0.6 to 1.2 V, depending on the layer, so only the mean of many is a prediction. A state's shares are as the DFT code divides it among the atoms, and another division would give other shares.", "zero_of_the_shifts": "The blank only adds HfO₂ to HfO₂, which should shift nothing, yet its vacuum step lies 0.26 ± 0.05 V from that of the stack with no layer, for an unknown cause. So the zero of these shifts is unsure by about that much, and those from the blank were mostly more negative than the measured ones.", "threshold_shift_of_all_cells_V": {"mean": 0.051, "standard_error": 0.065, "cells": 128, "mean_from_the_stack_with_no_layer": 0.316}, "r2SCAN": {"vacuum_step_hafnia_less_silica_eV": -2.152, "slab_gap_eV": 2.991, "highest_filled_state_shares": {"Si": 0.04, "O": 0.96, "Hf": 0.0, "Be": 0.0, "Sc": 0.0}, "lowest_empty_state_shares": {"Si": 0.0, "O": 0.37, "Hf": 0.63, "Be": 0.0, "Sc": 0.0}, "threshold_shift_V": 0.991, "largest_force_left_eV_per_angstrom": 0.074, "dopants": {"Be": {"effective_coordination_number": 3.38, "oxygen_bond_angstrom": 1.593, "share_of_its_oxygens_on_Si": 0.5, "share_of_its_oxygens_on_Hf": 0.67}, "Sc": {"effective_coordination_number": 4.79, "oxygen_bond_angstrom": 2.065, "share_of_its_oxygens_on_Si": 0.67, "share_of_its_oxygens_on_Hf": 0.56}}, "Si_O_Si_bridges": 38, "oxygens_on_one_Si": 20, "O_O_bonds": 0}, "structure_from_the_learned_potentials": {"cell_angstrom": [10.5, 10.5, 28.0], "elements": "Si Si O O Si O Si O Si Si O O O O O O Si O O Si O O Si O O O O O Si O O O O Si O O Si Si O O Si O Si Si O O Si Si O O O O O O Si O O O O O O O Si O O Si O Si Si O O Si O O O O O O Hf O Hf O O O Hf O O O O O O O Hf O O Hf O O O Hf O Hf Hf Hf Hf O Hf O Hf Hf O Hf O O O O O Hf O O Hf Hf O O Hf Hf O O O O O O O O O Hf Hf O O O Hf O Hf Hf Be Be O Be Be O Be O Sc O O O Be Sc O O O", "tags": "01010000111000011101111001001111111001100001110001010110001110011110111022211112211121111122122211112122122121122121211221212111121112221121111211111111111111111", "positions_angstrom": [[4.026, 0.804, 6.062], [6.902, 4.728, 11.697], [7.85, 9.579, 5.216], [8.146, 6.774, 9.5], [6.425, 9.243, 5.974], [7.815, 1.216, 8.43], [9.622, 6.257, 5.891], [5.628, 2.714, 8.709], [4.703, 8.136, 11.348], [1.864, 5.46, 13.339], [4.011, 6.491, 17.044], [0.784, 2.546, 5.371], [5.471, 4.987, 5.422], [0.204, 5.222, 5.191], [9.85, 6.064, 7.51], [3.854, 7.136, 10.336], [7.264, 2.656, 8.916], [1.891, 10.128, 9.574], [6.724, 6.075, 7.483], [7.356, 5.507, 8.825], [10.13, 4.503, 9.617], [3.695, 4.397, 10.032], [9.399, 3.644, 10.796], [9.876, 7.841, 5.544], [8.093, 5.905, 5.382], [4.226, 9.715, 11.181], [2.8, 4.302, 5.31], [1.184, 4.244, 7.384], [6.752, 6.886, 13.934], [6.272, 8.062, 10.939], [1.682, 6.037, 9.202], [2.812, 2.213, 8.871], [6.24, 3.316, 12.144], [4.038, 3.334, 8.817], [7.836, 4.034, 8.216], [3.598, 0.368, 7.596], [8.024, 10.09, 8.34], [2.897, 5.806, 10.304], [6.494, 5.04, 10.156], [4.524, 2.376, 5.906], [1.084, 0.961, 5.674], [5.212, 10.276, 5.59], [9.383, 9.387, 5.786], [7.846, 8.03, 10.519], [10.399, 2.759, 11.629], [4.056, 10.055, 14.145], [1.238, 4.073, 5.772], [2.177, 0.593, 8.384], [4.113, 4.438, 7.563], [4.565, 4.069, 13.901], [6.049, 7.687, 5.575], [7.088, 10.5, 15.895], [2.629, 0.649, 5.194], [8.178, 9.44, 9.786], [7.65, 9.077, 15.376], [6.734, 9.429, 7.576], [9.28, 9.691, 7.391], [1.032, 0.646, 7.262], [8.096, 2.766, 10.326], [8.559, 4.629, 11.917], [2.286, 5.684, 11.803], [10.432, 10.447, 5.093], [4.257, 4.004, 6.006], [6.857, 8.556, 14.03], [6.434, 5.961, 12.633], [1.121, 0.041, 13.33], [1.1, 9.121, 14.153], [0.467, 5.274, 8.404], [5.185, 2.757, 13.233], [8.843, 7.928, 11.776], [10.152, 0.411, 12.875], [6.55, 6.152, 5.889], [5.448, 9.773, 22.095], [7.914, 8.354, 20.753], [2.899, 9.897, 22.208], [5.76, 1.261, 17.566], [8.845, 4.62, 17.917], [0.181, 1.226, 20.1], [0.143, 5.375, 17.658], [10.422, 9.924, 22.251], [9.75, 1.35, 21.898], [2.822, 6.199, 14.468], [0.162, 8.197, 20.204], [9.902, 2.743, 14.201], [9.517, 4.688, 21.766], [10.118, 7.27, 17.231], [7.666, 4.074, 15.317], [7.414, 6.724, 18.896], [1.803, 1.413, 14.024], [0.254, 4.746, 20.07], [3.01, 6.554, 22.136], [7.938, 4.502, 20.582], [4.059, 0.905, 18.658], [0.514, 3.013, 22.045], [8.383, 6.38, 22.226], [6.67, 9.958, 20.525], [3.924, 1.882, 12.584], [0.434, 0.789, 16.169], [5.405, 4.643, 20.146], [4.286, 5.026, 15.562], [5.478, 1.298, 20.29], [4.089, 5.136, 18.617], [4.153, 8.236, 21.647], [1.843, 3.009, 20.519], [3.556, 8.235, 18.13], [2.666, 8.263, 20.232], [1.555, 9.96, 20.602], [0.984, 2.788, 17.706], [4.205, 1.05, 21.899], [10.153, 1.233, 17.976], [1.919, 6.238, 18.486], [9.575, 8.029, 21.803], [0.323, 6.44, 22.107], [4.814, 9.505, 19.501], [2.744, 4.801, 20.292], [7.452, 8.051, 16.594], [5.731, 1.74, 22.907], [4.988, 0.555, 15.707], [7.476, 9.967, 18.638], [8.601, 2.96, 22.607], [6.879, 6.328, 20.709], [7.386, 3.639, 17.116], [7.989, 0.87, 21.178], [3.396, 2.952, 18.79], [4.273, 4.937, 21.801], [3.842, 8.104, 14.83], [5.503, 6.652, 14.963], [3.368, 1.368, 16.736], [2.774, 3.868, 16.279], [3.429, 3.014, 21.97], [10.018, 9.742, 17.968], [4.542, 6.914, 19.562], [8.314, 1.808, 17.562], [5.502, 6.766, 22.083], [2.683, 1.145, 20.378], [1.636, 6.464, 20.538], [1.0, 2.778, 15.41], [2.366, 10.04, 18.576], [5.961, 4.293, 22.587], [5.44, 4.325, 17.22], [8.477, 8.187, 18.212], [4.638, 9.156, 16.579], [0.502, 9.165, 16.249], [6.79, 2.807, 21.668], [2.718, 9.973, 10.791], [3.788, 0.104, 12.634], [1.907, 3.828, 13.635], [2.568, 2.477, 13.139], [10.013, 1.935, 12.855], [0.148, 4.631, 15.818], [2.727, 2.753, 17.374], [0.342, 6.049, 13.49], [9.779, 7.812, 13.417], [5.764, 1.834, 14.405], [8.318, 6.532, 14.256], [2.281, 8.339, 16.349], [7.179, 0.549, 17.485], [9.244, 4.675, 14.253], [2.231, 10.364, 12.177], [4.329, 7.787, 12.874], [9.258, 9.047, 15.062]]}, "structure_after_r2SCAN": {"cell_angstrom": [10.5, 10.5, 28.0], "elements": "Si Si O O Si O Si O Si Si O O O O O O Si O O Si O O Si O O O O O Si O O O O Si O O Si Si O O Si O Si Si O O Si Si O O O O O O Si O O O O O O O Si O O Si O Si Si O O Si O O O O O O Hf O Hf O O O Hf O O O O O O O Hf O O Hf O O O Hf O Hf Hf Hf Hf O Hf O Hf Hf O Hf O O O O O Hf O O Hf Hf O O Hf Hf O O O O O O O O O Hf Hf O O O Hf O Hf Hf Be Be O Be Be O Be O Sc O O O Be Sc O O O", "tags": "01010000111000011101111001001111111001100001110001010110001110011110111022211112211121111122122211112122122121122121211221212111121112221121111211111111111111111", "positions_angstrom": [[4.026, 0.804, 6.062], [6.854, 4.596, 11.646], [7.85, 9.579, 5.216], [8.15, 6.736, 9.486], [6.425, 9.243, 5.974], [7.815, 1.216, 8.43], [9.622, 6.257, 5.891], [5.628, 2.714, 8.709], [4.69, 8.045, 11.314], [1.788, 5.295, 13.275], [3.921, 6.291, 16.997], [0.784, 2.546, 5.371], [5.471, 4.987, 5.422], [0.204, 5.222, 5.191], [9.85, 6.064, 7.51], [3.835, 7.073, 10.3], [7.257, 2.653, 8.884], [1.886, 10.088, 9.538], [6.724, 6.075, 7.483], [7.357, 5.48, 8.805], [10.132, 4.494, 9.626], [3.692, 4.36, 10.027], [9.396, 3.601, 10.773], [9.876, 7.841, 5.544], [8.093, 5.905, 5.382], [4.206, 9.619, 11.159], [2.8, 4.302, 5.31], [1.184, 4.244, 7.384], [6.662, 6.718, 13.891], [6.259, 7.978, 10.924], [1.674, 6.034, 9.198], [2.806, 2.202, 8.872], [6.167, 3.18, 12.06], [4.037, 3.316, 8.801], [7.847, 4.019, 8.182], [3.598, 0.368, 7.596], [8.024, 10.09, 8.34], [2.88, 5.752, 10.283], [6.484, 4.992, 10.12], [4.524, 2.376, 5.906], [1.084, 0.961, 5.674], [5.212, 10.276, 5.59], [9.383, 9.387, 5.786], [7.829, 7.988, 10.491], [10.372, 2.672, 11.589], [3.951, 9.889, 14.086], [1.238, 4.073, 5.772], [2.177, 0.593, 8.384], [4.113, 4.438, 7.563], [4.516, 3.814, 13.898], [6.049, 7.687, 5.575], [6.976, 10.303, 15.838], [2.629, 0.649, 5.194], [8.154, 9.414, 9.784], [7.561, 8.895, 15.311], [6.734, 9.429, 7.576], [9.28, 9.691, 7.391], [1.032, 0.646, 7.262], [8.074, 2.763, 10.299], [8.513, 4.534, 11.918], [2.245, 5.594, 11.768], [10.432, 10.447, 5.093], [4.257, 4.004, 6.006], [6.764, 8.383, 13.97], [6.336, 5.793, 12.601], [1.038, -0.132, 13.253], [1.008, 8.962, 14.104], [0.467, 5.274, 8.404], [5.138, 2.553, 13.138], [8.806, 7.852, 11.758], [10.087, 0.269, 12.778], [6.55, 6.152, 5.889], [5.265, 9.524, 21.992], [7.73, 8.104, 20.649], [2.715, 9.647, 22.105], [5.616, 1.036, 17.501], [8.74, 4.395, 17.816], [-0.001, 0.996, 20.006], [0.029, 5.157, 17.557], [10.238, 9.675, 22.148], [9.566, 1.1, 21.795], [2.75, 6.026, 14.401], [-0.036, 7.93, 20.093], [9.83, 2.564, 14.132], [9.333, 4.438, 21.662], [9.995, 7.066, 17.176], [7.561, 3.864, 15.243], [7.268, 6.48, 18.8], [1.724, 1.247, 13.939], [0.076, 4.515, 19.972], [2.826, 6.305, 22.032], [7.754, 4.252, 20.478], [3.896, 0.671, 18.538], [0.33, 2.764, 21.941], [8.199, 6.13, 22.123], [6.486, 9.709, 20.422], [3.846, 1.715, 12.496], [0.32, 0.604, 16.101], [5.233, 4.377, 20.051], [4.193, 4.853, 15.488], [5.294, 1.048, 20.186], [3.927, 4.886, 18.517], [3.97, 7.987, 21.543], [1.659, 2.76, 20.416], [3.408, 7.991, 18.044], [2.482, 8.014, 20.129], [1.371, 9.71, 20.498], [0.87, 2.592, 17.661], [4.021, 0.8, 21.796], [10.01, 1.041, 17.882], [1.793, 6.013, 18.389], [9.392, 7.779, 21.7], [0.139, 6.19, 22.004], [4.633, 9.25, 19.424], [2.56, 4.552, 20.188], [7.357, 7.848, 16.508], [5.547, 1.491, 22.804], [4.898, 0.377, 15.611], [7.303, 9.73, 18.548], [8.417, 2.71, 22.504], [6.696, 6.079, 20.605], [7.262, 3.439, 17.035], [7.805, 0.62, 21.074], [3.271, 2.701, 18.724], [4.089, 4.688, 21.697], [3.737, 7.942, 14.757], [5.405, 6.484, 14.916], [3.243, 1.213, 16.619], [2.664, 3.753, 16.293], [3.246, 2.764, 21.866], [9.869, 9.559, 17.907], [4.368, 6.653, 19.525], [8.161, 1.598, 17.505], [5.318, 6.516, 21.979], [2.5, 0.896, 20.274], [1.453, 6.214, 20.434], [0.916, 2.59, 15.331], [2.178, 9.806, 18.456], [5.778, 4.043, 22.483], [5.324, 4.116, 17.136], [8.34, 7.959, 18.148], [4.49, 8.986, 16.513], [0.397, 8.979, 16.211], [6.607, 2.557, 21.564], [2.698, 9.848, 10.738], [3.719, -0.056, 12.58], [1.86, 3.666, 13.579], [2.504, 2.316, 13.068], [9.953, 1.79, 12.766], [0.056, 4.443, 15.726], [2.603, 2.571, 17.306], [0.263, 5.855, 13.429], [9.716, 7.628, 13.382], [5.731, 1.572, 14.258], [8.229, 6.361, 14.214], [2.156, 8.102, 16.271], [7.04, 0.339, 17.42], [9.143, 4.494, 14.18], [2.163, 10.154, 12.127], [4.292, 7.65, 12.824], [9.169, 8.875, 15.013]]}, "run_times": ["melt and quench of 2 cells with the learned potential PET-MAD, 64 runs (161 atoms): 1,920 to 4,810 s each on 4 vCPUs (AMD EPYC, Intel Xeon).", "r²SCAN relaxation, 128 runs (161 atoms): 111 to 1,269 s each on 16 vCPUs (AMD EPYC, Intel Xeon).", "HSE06 single point, 4 runs (161 atoms): 605 to 812 s each on 16 vCPUs (AMD EPYC, Intel Xeon)."]}